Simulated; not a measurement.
{"formula": "C8H15N3O2S", "space_group": "P-1", "property": "refractive index and optical absorption", "method": {"name": "r²SCAN+rVV10 by independent particles, moved to HSE06's gap, without excitons, local fields, phonons or spin–orbit coupling", "program": "dft", "known_error": "In our tests on three crystals of molecules or rare-gas atoms the refractive index was 6 to 9% too high, partly because their relaxed cells are denser than the measured ones."}, "notes": ["Local fields, which are strong in a molecule or a molecular ion, would lower the index most along its bonds, and can halve the birefringence, though they hardly changed a carbonate's.", "The onsets rest on HSE06's gap, which is too narrow in such crystals, and leave out excitons, which lower a real edge and so take back much of that error, or reverse it. In our two tests, that gap lay 0.3 and 0.4 eV above the measured edge of absorption.", "The remaining notes are on the crystal's structure and ground state.", "In a crystal of molecules, the gap in r²SCAN+rVV10 was typically 35 to 45% narrower than by G₀W₀ in our tests."], "structure": {"cell": {"a": 8.326, "b": 8.696, "c": 8.845, "alpha": 99.28, "beta": 117.36, "gamma": 108.91}, "sites": [["C", "2i", 0.0772, 0.0384, 0.2795], ["C", "2i", 0.0969, 0.3748, 0.6439], ["C", "2i", 0.1393, 0.0278, 0.8808], ["C", "2i", 0.2159, 0.7779, 0.858], ["C", "2i", 0.2807, 0.5222, 0.8194], ["C", "2i", 0.3463, 0.0087, 0.7584], ["C", "2i", 0.4084, 0.7545, 0.7215], ["C", "2i", 0.4283, 0.9135, 0.7018], ["H", "2i", 0.0413, 0.6186, 0.3807], ["H", "2i", 0.0829, 0.037, 0.405], ["H", "2i", 0.0864, 0.2494, 0.6546], ["H", "2i", 0.1087, 0.3825, 0.5271], ["H", "2i", 0.1401, 0.9543, 0.2495], ["H", "2i", 0.145, 0.0105, 1.0018], ["H", "2i", 0.1716, 0.1715, 0.3018], ["H", "2i", 0.2302, 0.1652, 0.9142], ["H", "2i", 0.2652, 0.52, 0.9346], ["H", "2i", 0.2616, 0.5652, 0.2356], ["H", "2i", 0.4197, 0.5149, 0.8501], ["H", "2i", 0.4449, 0.6495, 0.4603], ["H", "2i", 0.4514, 0.5103, 0.3111], ["H", "2i", 0.4974, 0.7144, 0.3055], ["H", "2i", 0.5115, 0.9662, 0.6428], ["O", "2i", 0.3581, 0.1525, 0.7461], ["O", "2i", 0.4737, 0.6603, 0.6676], ["N", "2i", 0.2395, 0.9337, 0.8358], ["N", "2i", 0.3062, 0.6938, 0.8061], ["N", "2i", 0.4139, 0.6114, 0.3279], ["S", "2i", 0.0823, 0.6927, 0.9468]], "relaxed_in": "r²SCAN+rVV10", "starting_structure": "a measured one from the Crystallography Open Database"}, "values": {"refractive_index_at_long_wavelengths": 1.75, "electronic_permittivity": 3.05, "refractive_index_at_589_nm": 1.79, "refractive_index_at_589_nm_by_polarisation": {"at 58° from c": 1.57, "at 35° from b": 1.87, "at 39° from c": 1.91}, "birefringence_at_long_wavelengths": 0.295, "birefringence_at_589_nm": 0.342, "abbe_number": 23, "onset_of_direct_absorption_at_1_per_μm_eV": 4.19, "onset_above_band_gap_eV": 0.03, "onset_of_direct_absorption_at_10_per_μm_eV": 4.29, "direct_absorption_at_589_nm_per_μm": 0, "efficiency_of_an_ideal_solar_cell_0.5_μm_thick_by_direct_absorption_percent": 0.0}, "ground_state": {"method": "r²SCAN+rVV10", "program": "dft", "energy_above_hull_meV_per_atom": 114, "magnetic_order": "none"}, "notes_on_the_results": {"notes": ["Every transition is moved up by 0.84 eV, which makes the least direct gap 4.18 eV, as in HSE06. The band gap in HSE06 is 4.15 eV, and without phonons nothing is absorbed between the two.", "The transition across r²SCAN+rVV10's least direct gap, at Γ, is forbidden or nearly so: its Kane energy 2|p|²/m is under 0.01 eV. The first transition at that point whose mean Kane energy is 1 eV or more lies 1.14 eV higher.", "Some polarisation reaches 1 per μm at 4.18 eV, and at 5.16 eV all of them do, a spread of 0.98 eV. The first polarisation lies at 34° from c and the last at 47° from c, 78° apart. In between, the strongest absorption falls back to 0.02 per μm, at 4.94 eV.", "Up to 11 eV, the mean ε₂, smoothed by 0.1 eV, has peaks of 2.2 at 4.6 eV, 4.2 at 5.3 eV, 3.9 at 6.1 eV and 1.7 at 6.7 eV.", "The remaining notes are on the crystal's structure and ground state.", "Its volume ends 6% smaller than in the measured structure from which it began. The calculation leaves out thermal and zero-point expansion."]}, "run_times": {"this_property": ["HSE06 single point with band energies (58 atoms, 18 k-points, bands at 8 k-points): 22 s on 32 vCPUs (Intel Xeon).", "r²SCAN+rVV10 single point with independent-particle optics (58 atoms, 48 k-points, 209 bands, k·p interpolation between the k-points): 52 s on 16 vCPUs (AMD EPYC).", "r²SCAN+rVV10 single point with independent-particle optics (58 atoms, 48 k-points, 1 k-point for the optics, 79 empty bands): 32 s on 16 vCPUs (AMD EPYC).", "Together these used 34 vCPU-minutes."]}}